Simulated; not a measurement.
{"material": "amorphous P₀.₅Sc₀.₅O₁.₇₁N₀.₁₉ on 4H-SiC", "family": "amorphous insulators on GaN and silicon carbide", "design": {"channel": "4H-SiC", "host": "P", "guest": "Sc", "share": 0.5, "nitrogen": 0.1}, "what": "one periodic stack of amorphous P₀.₅Sc₀.₅O₁.₇₁N₀.₁₉ and 4H-SiC(0001), with two interfaces", "formula": "Sc18C120H24N8O72P18Si120", "method": "Quenched from the melt with the learned potential PET-MAD, and partly relaxed in r²SCAN with the channel's inner planes held. The barriers use this stack's line-up, HSE06 edges for the channel, and dielectric-dependent PBE0 edges for the vibrating glass. The channel is two mirrored halves, whose backs are capped with hydrogen and face each other across a gap.", "check_against_measurements": {"summary": "Barriers for holes were compared with 18 photoemission values from three groups, mostly of simple oxides on GaN. A change of insulator within one group's values was 0.63 eV off, against 1.03 eV for predicting no change, but among the metal oxides alone it was hardly better than predicting no change. Barriers for electrons failed the same check (1.6 eV off, no better than no change), and oxynitrides, the interface's own dipole and the other properties are unchecked.", "properties": {"barrier for holes": {"bar": "missed, with an error in a change of 0.63 eV, where 0.5 was allowed and predicting no change gives 1.03", "least_change_taken_as_resolved": "0.65 eV"}}, "failed": {"barrier for electrons": "an error in a change of 1.63 eV, against a bar of 0.50 and 1.60 for predicting no change"}}, "known_limit": "Against 12 measured cases on GaN and SiC, ten of this method's conduction edges were within about 0.8 eV, as often high as low. MgO's was about 3 eV too low, and that of an oxide of Al and Ti 1.5 eV too high. So a change in the barrier for electrons between insulators was no better than predicting none.", "caveats": ["By our own rule, a cell is partly crystallised if its cations' strongest Bragg peak is over half a perfect crystal's. Glassy ones have 0.15 to 0.4 of it, and some lie between.", "The hybrid's gaps of these glasses can miss those of real films by about 2 eV either way. Silica's is 9.9 eV against a measured 8.9 (Afanas'ev and Stesmans, 2000), and MgO's barriers on GaN are 2.3 eV for holes and 0.1 for electrons, against a measured 1.2 and 2.8 (Supardan and colleagues, 2019)."], "quench_ps": 13.8, "partly_crystallised": false, "strongest_bragg_peak_of_the_cations": 0.222, "barriers_ev": {"electrons": 1.691, "holes": 2.382}, "r2scan_gap_at_one_k_point_ev": 2.605, "largest_force_left_ev_angstrom": 0.103, "structure_from_learned_potential": {"lattice_angstrom": [[9.228, 5.328, 0.0], [-9.228, 5.328, 0.0], [0.0, 0.0, 44.538]], "sites_fractional": [["Si", 0.9993, 0.5049, 0.6158], ["Si", 0.1657, 0.8325, 0.6144], ["Si", 0.0041, 0.0073, 0.6163], ["Si", 0.1709, 0.3424, 0.6148], ["Si", 0.3388, 0.6737, 0.6159], ["Si", 0.3356, 0.1757, 0.6142], ["Si", 0.5023, 0.5055, 0.6157], ["Si", 0.6666, 0.838, 0.6126], ["Si", 0.5028, 0.0046, 0.6118], ["Si", 0.6703, 0.3404, 0.6163], ["Si", 0.8326, 0.6723, 0.6161], ["Si", 0.8348, 0.1731, 0.6166], ["C", 0.169, 0.6681, 0.6014], ["C", 0.3334, 0.0046, 0.6015], ["C", 0.1678, 0.172, 0.6011], ["C", 0.338, 0.5079, 0.6011], ["C", 0.5007, 0.8374, 0.5992], ["C", 0.5033, 0.3394, 0.6014], ["C", 0.6667, 0.6709, 0.6009], ["C", 0.8364, 0.0055, 0.6023], ["C", 0.6689, 0.1723, 0.6011], ["C", 0.8346, 0.5062, 0.6013], ["C", 0.0013, 0.8386, 0.602], ["C", 0.0009, 0.338, 0.6018], ["Si", 0.1668, 0.6661, 0.5589], ["Si", 0.333, 0.0008, 0.5585], ["Si", 0.1664, 0.1673, 0.5587], ["Si", 0.3343, 0.5017, 0.5589], ["Si", 0.4996, 0.8332, 0.5577], ["Si", 0.5008, 0.3347, 0.5589], ["Si", 0.6663, 0.6667, 0.5586], ["Si", 0.8344, 0.0014, 0.559], ["Si", 0.6676, 0.1682, 0.5587], ["Si", 0.8335, 0.501, 0.5591], ["Si", 0.9999, 0.8342, 0.5591], ["Si", 0.9999, 0.3342, 0.5592], ["C", 0.1667, 0.5, 0.5448], ["C", 0.3333, 0.8333, 0.5448], ["C", 0.1667, 1.0, 0.5448], ["C", 0.3333, 0.3333, 0.5448], ["C", 0.5, 0.6667, 0.5448], ["C", 0.5, 0.1667, 0.5448], ["C", 0.6667, 0.5, 0.5448], ["C", 0.8333, 0.8333, 0.5448], ["C", 0.6667, 1.0, 0.5448], ["C", 0.8333, 0.3333, 0.5448], ["C", 0.0, 0.6667, 0.5448], ["C", 0.0, 0.1667, 0.5448], ["Si", 0.1667, 0.5, 0.5022], ["Si", 0.3333, 0.8333, 0.5022], ["Si", 0.1667, 1.0, 0.5022], ["Si", 0.3333, 0.3333, 0.5022], ["Si", 0.5, 0.6667, 0.5022], ["Si", 0.5, 0.1667, 0.5022], ["Si", 0.6667, 0.5, 0.5022], ["Si", 0.8333, 0.8333, 0.5022], ["Si", 0.6667, 1.0, 0.5022], ["Si", 0.8333, 0.3333, 0.5022], ["Si", 0.0, 0.6667, 0.5022], ["Si", 0.0, 0.1667, 0.5022], ["C", 0.1667, 0.6667, 0.4881], ["C", 0.3333, 0.0, 0.4881], ["C", 0.1667, 0.1667, 0.4881], ["C", 0.3333, 0.5, 0.4881], ["C", 0.5, 0.8333, 0.4881], ["C", 0.5, 0.3333, 0.4881], ["C", 0.6667, 0.6667, 0.4881], ["C", 0.8333, 0.0, 0.4881], ["C", 0.6667, 0.1667, 0.4881], ["C", 0.8333, 0.5, 0.4881], ["C", 0.0, 0.8333, 0.4881], ["C", 0.0, 0.3333, 0.4881], ["Si", 0.1667, 0.6667, 0.4457], ["Si", 0.3333, 0.0, 0.4457], ["Si", 0.1667, 0.1667, 0.4457], ["Si", 0.3333, 0.5, 0.4457], ["Si", 0.5, 0.8333, 0.4457], ["Si", 0.5, 0.3333, 0.4457], ["Si", 0.6667, 0.6667, 0.4457], ["Si", 0.8333, 0.0, 0.4457], ["Si", 0.6667, 0.1667, 0.4457], ["Si", 0.8333, 0.5, 0.4457], ["Si", 0.0, 0.8333, 0.4457], ["Si", 0.0, 0.3333, 0.4457], ["C", 1.0, 0.5, 0.4317], ["C", 0.1667, 0.8333, 0.4317], ["C", 0.0, 0.0, 0.4317], ["C", 0.1667, 0.3333, 0.4317], ["C", 0.3333, 0.6667, 0.4317], ["C", 0.3333, 0.1667, 0.4317], ["C", 0.5, 0.5, 0.4317], ["C", 0.6667, 0.8333, 0.4317], ["C", 0.5, 1.0, 0.4317], ["C", 0.6667, 0.3333, 0.4317], ["C", 0.8333, 0.6667, 0.4317], ["C", 0.8333, 0.1667, 0.4317], ["Si", 1.0, 0.5, 0.3892], ["Si", 0.1667, 0.8333, 0.3892], ["Si", 0.0, 0.0, 0.3892], ["Si", 0.1667, 0.3333, 0.3892], ["Si", 0.3333, 0.6667, 0.3892], ["Si", 0.3333, 0.1667, 0.3892], ["Si", 0.5, 0.5, 0.3892], ["Si", 0.6667, 0.8333, 0.3892], ["Si", 0.5, 1.0, 0.3892], ["Si", 0.6667, 0.3333, 0.3892], ["Si", 0.8333, 0.6667, 0.3892], ["Si", 0.8333, 0.1667, 0.3892], ["C", 0.1667, 0.6667, 0.375], ["C", 0.3333, 0.0, 0.375], ["C", 0.1667, 0.1667, 0.375], ["C", 0.3333, 0.5, 0.375], ["C", 0.5, 0.8333, 0.375], ["C", 0.5, 0.3333, 0.375], ["C", 0.6667, 0.6667, 0.375], ["C", 0.8333, 0.0, 0.375], ["C", 0.6667, 0.1667, 0.375], ["C", 0.8333, 0.5, 0.375], ["C", 0.0, 0.8333, 0.375], ["C", 0.0, 0.3333, 0.375], ["H", 0.1667, 0.6667, 0.351], ["H", 0.3333, 0.0, 0.351], ["H", 0.1667, 0.1667, 0.351], ["H", 0.3333, 0.5, 0.351], ["H", 0.5, 0.8333, 0.351], ["H", 0.5, 0.3333, 0.351], ["H", 0.6667, 0.6667, 0.351], ["H", 0.8333, 0.0, 0.351], ["H", 0.6667, 0.1667, 0.351], ["H", 0.8333, 0.5, 0.351], ["H", 0.0, 0.8333, 0.351], ["H", 0.0, 0.3333, 0.351], ["Si", 0.9972, 0.4979, 0.0001], ["Si", 0.1647, 0.8347, 0.0026], ["Si", 0.9961, 0.0017, 0.9987], ["Si", 0.1637, 0.3269, 0.0014], ["Si", 0.3223, 0.6519, 0.9983], ["Si", 0.3287, 0.1642, 0.0021], ["Si", 0.4983, 0.5045, 0.0002], ["Si", 0.66, 0.8395, 0.9979], ["Si", 0.4929, 0.9972, 0.001], ["Si", 0.6645, 0.336, 0.9991], ["Si", 0.8288, 0.6722, 0.9977], ["Si", 0.8327, 0.1667, 0.9989], ["C", 0.1639, 0.6648, 0.0132], ["C", 0.331, 1.0, 0.0162], ["C", 0.1634, 0.162, 0.0154], ["C", 0.3302, 0.4964, 0.0149], ["C", 0.4885, 0.827, 0.0129], ["C", 0.4969, 0.3342, 0.0136], ["C", 0.6656, 0.6718, 0.0131], ["C", 0.8294, 0.9998, 0.0139], ["C", 0.663, 0.1657, 0.0125], ["C", 0.8323, 0.5043, 0.0124], ["C", 0.996, 0.833, 0.013], ["C", 0.998, 0.3336, 0.0144], ["Si", 0.1668, 0.6661, 0.0565], ["Si", 0.3332, 0.0001, 0.0577], ["Si", 0.1659, 0.1657, 0.0571], ["Si", 0.3332, 0.4998, 0.0568], ["Si", 0.4977, 0.8316, 0.056], ["Si", 0.4994, 0.3336, 0.0564], ["Si", 0.6673, 0.6683, 0.0559], ["Si", 0.8326, 0.9999, 0.056], ["Si", 0.6662, 0.1664, 0.0559], ["Si", 0.8333, 0.5013, 0.0559], ["Si", 0.9983, 0.8331, 0.0562], ["Si", 0.9994, 0.3332, 0.0565], ["C", 0.1667, 0.5, 0.0705], ["C", 0.3333, 0.8333, 0.0705], ["C", 0.1667, 1.0, 0.0705], ["C", 0.3333, 0.3333, 0.0705], ["C", 0.5, 0.6667, 0.0705], ["C", 0.5, 0.1667, 0.0705], ["C", 0.6667, 0.5, 0.0705], ["C", 0.8333, 0.8333, 0.0705], ["C", 0.6667, 1.0, 0.0705], ["C", 0.8333, 0.3333, 0.0705], ["C", 0.0, 0.6667, 0.0705], ["C", 0.0, 0.1667, 0.0705], ["Si", 0.1667, 0.5, 0.1131], ["Si", 0.3333, 0.8333, 0.1131], ["Si", 0.1667, 1.0, 0.1131], ["Si", 0.3333, 0.3333, 0.1131], ["Si", 0.5, 0.6667, 0.1131], ["Si", 0.5, 0.1667, 0.1131], ["Si", 0.6667, 0.5, 0.1131], ["Si", 0.8333, 0.8333, 0.1131], ["Si", 0.6667, 1.0, 0.1131], ["Si", 0.8333, 0.3333, 0.1131], ["Si", 0.0, 0.6667, 0.1131], ["Si", 0.0, 0.1667, 0.1131], ["C", 0.1667, 0.6667, 0.1272], ["C", 0.3333, 0.0, 0.1272], ["C", 0.1667, 0.1667, 0.1272], ["C", 0.3333, 0.5, 0.1272], ["C", 0.5, 0.8333, 0.1272], ["C", 0.5, 0.3333, 0.1272], ["C", 0.6667, 0.6667, 0.1272], ["C", 0.8333, 0.0, 0.1272], ["C", 0.6667, 0.1667, 0.1272], ["C", 0.8333, 0.5, 0.1272], ["C", 0.0, 0.8333, 0.1272], ["C", 0.0, 0.3333, 0.1272], ["Si", 0.1667, 0.6667, 0.1696], ["Si", 0.3333, 0.0, 0.1696], ["Si", 0.1667, 0.1667, 0.1696], ["Si", 0.3333, 0.5, 0.1696], ["Si", 0.5, 0.8333, 0.1696], ["Si", 0.5, 0.3333, 0.1696], ["Si", 0.6667, 0.6667, 0.1696], ["Si", 0.8333, 0.0, 0.1696], ["Si", 0.6667, 0.1667, 0.1696], ["Si", 0.8333, 0.5, 0.1696], ["Si", 0.0, 0.8333, 0.1696], ["Si", 0.0, 0.3333, 0.1696], ["C", 1.0, 0.5, 0.1836], ["C", 0.1667, 0.8333, 0.1836], ["C", 0.0, 0.0, 0.1836], ["C", 0.1667, 0.3333, 0.1836], ["C", 0.3333, 0.6667, 0.1836], ["C", 0.3333, 0.1667, 0.1836], ["C", 0.5, 0.5, 0.1836], ["C", 0.6667, 0.8333, 0.1836], ["C", 0.5, 1.0, 0.1836], ["C", 0.6667, 0.3333, 0.1836], ["C", 0.8333, 0.6667, 0.1836], ["C", 0.8333, 0.1667, 0.1836], ["Si", 1.0, 0.5, 0.2261], ["Si", 0.1667, 0.8333, 0.2261], ["Si", 0.0, 0.0, 0.2261], ["Si", 0.1667, 0.3333, 0.2261], ["Si", 0.3333, 0.6667, 0.2261], ["Si", 0.3333, 0.1667, 0.2261], ["Si", 0.5, 0.5, 0.2261], ["Si", 0.6667, 0.8333, 0.2261], ["Si", 0.5, 1.0, 0.2261], ["Si", 0.6667, 0.3333, 0.2261], ["Si", 0.8333, 0.6667, 0.2261], ["Si", 0.8333, 0.1667, 0.2261], ["C", 0.1667, 0.6667, 0.2403], ["C", 0.3333, 0.0, 0.2403], ["C", 0.1667, 0.1667, 0.2403], ["C", 0.3333, 0.5, 0.2403], ["C", 0.5, 0.8333, 0.2403], ["C", 0.5, 0.3333, 0.2403], ["C", 0.6667, 0.6667, 0.2403], ["C", 0.8333, 0.0, 0.2403], ["C", 0.6667, 0.1667, 0.2403], ["C", 0.8333, 0.5, 0.2403], ["C", 0.0, 0.8333, 0.2403], ["C", 0.0, 0.3333, 0.2403], ["H", 0.1667, 0.6667, 0.2643], ["H", 0.3333, 0.0, 0.2643], ["H", 0.1667, 0.1667, 0.2643], ["H", 0.3333, 0.5, 0.2643], ["H", 0.5, 0.8333, 0.2643], ["H", 0.5, 0.3333, 0.2643], ["H", 0.6667, 0.6667, 0.2643], ["H", 0.8333, 0.0, 0.2643], ["H", 0.6667, 0.1667, 0.2643], ["H", 0.8333, 0.5, 0.2643], ["H", 0.0, 0.8333, 0.2643], ["H", 0.0, 0.3333, 0.2643], ["P", 0.6121, 0.196, 0.898], ["Sc", 0.7003, 0.9078, 0.7254], ["O", 0.6372, 0.8587, 0.963], ["Sc", 0.6761, 0.6049, 0.6845], ["O", 0.1709, 0.825, 0.6509], ["O", 0.0121, 0.5068, 0.9626], ["O", 0.8268, 0.6372, 0.7141], ["O", 0.7457, 0.3502, 0.8931], ["O", 0.6887, 0.0574, 0.823], ["Sc", 0.4594, 0.9724, 0.8412], ["O", 0.5634, 0.9076, 0.6954], ["N", 0.5688, 0.6115, 0.8234], ["O", 0.8043, 0.809, 0.8041], ["O", 0.3368, 0.1824, 0.6515], ["O", 0.4685, 0.675, 0.9169], ["O", 0.4994, 0.9847, 0.6499], ["P", 0.9734, 0.0875, 0.8552], ["O", 0.6429, 0.8432, 0.6498], ["O", 0.4528, 0.8148, 0.8104], ["O", 0.5408, 0.1368, 0.8676], ["P", 0.0269, 0.0325, 0.6891], ["O", 0.3344, 0.8541, 0.7658], ["O", 0.0573, 0.1531, 0.8846], ["O", 0.5053, 0.2246, 0.9156], ["Sc", 0.5844, 0.4175, 0.933], ["O", 0.7968, 0.3338, 0.8328], ["O", 0.4588, 0.9942, 0.963], ["O", 0.6564, 0.0958, 0.9128], ["O", 0.3565, 0.4167, 0.9181], ["N", 0.4065, 0.3422, 0.801], ["Sc", 0.2114, 0.373, 0.886], ["O", 0.8779, 0.939, 0.702], ["Sc", 0.0251, 0.9578, 0.7919], ["O", 0.0123, 0.0236, 0.6537], ["P", 0.9426, 0.6711, 0.737], ["N", 0.0871, 0.3972, 0.9167], ["N", 0.286, 0.5877, 0.9588], ["O", 0.0783, 0.6882, 0.7211], ["O", 0.9982, 0.0103, 0.9627], ["O", 0.4055, 0.1304, 0.7137], ["P", 0.5345, 0.2722, 0.7251], ["O", 0.3026, 0.9738, 0.9182], ["O", 0.5438, 0.4007, 0.8539], ["O", 0.0667, 0.0789, 0.8307], ["O", 0.3756, 0.6403, 0.7665], ["Sc", 0.7554, 0.4902, 0.8635], ["O", 0.9874, 0.8132, 0.916], ["P", 0.7034, 0.6439, 0.8017], ["O", 0.1604, 0.3039, 0.9659], ["Sc", 0.4743, 0.5493, 0.7448], ["O", 0.7401, 0.5957, 0.9072], ["O", 0.3071, 0.8573, 0.7009], ["O", 0.6821, 0.3445, 0.6526], ["O", 0.0052, 0.8207, 0.7531], ["Sc", 0.6349, 0.8343, 0.8375], ["O", 0.8159, 0.1426, 0.7341], ["O", 0.5876, 0.8879, 0.7623], ["Sc", 0.6139, 0.8874, 0.9193], ["Sc", 0.3282, 0.3423, 0.6772], ["Sc", 0.2322, 0.9122, 0.7369], ["O", 0.3248, 0.1337, 0.964], ["O", 0.8303, 0.1828, 0.653], ["Sc", 0.8279, 0.3291, 0.6788], ["O", 0.5219, 0.2639, 0.7604], ["O", 0.8918, 0.5445, 0.7584], ["N", 0.3632, 0.7044, 0.6554], ["N", 0.5029, 0.5226, 0.9621], ["O", 0.2386, 0.827, 0.8536], ["O", 0.1563, 0.6596, 0.9195], ["O", 0.8481, 0.1753, 0.9629], ["O", 0.2524, 0.0933, 0.7719], ["O", 0.0777, 0.8281, 0.8135], ["P", 0.8176, 0.2083, 0.8223], ["O", 0.818, 0.6809, 0.6518], ["P", 0.4556, 0.4385, 0.8315], ["O", 0.4427, 0.1141, 0.8084], ["O", 0.131, 0.9767, 0.6971], ["P", 0.0964, 0.7322, 0.8356], ["P", 0.1163, 0.3378, 0.7153], ["O", 0.2814, 0.4463, 0.715], ["Sc", 0.1659, 0.6655, 0.681], ["N", 0.8818, 0.2641, 0.7888], ["P", 0.831, 0.7405, 0.9256], ["P", 0.4044, 0.5519, 0.9399], ["Sc", 0.9055, 0.4769, 0.7972], ["P", 0.3978, 0.1988, 0.7885], ["O", 0.9811, 0.6724, 0.8612], ["O", 0.0914, 0.6047, 0.8188], ["O", 0.7797, 0.5612, 0.8143], ["Sc", 0.1423, 0.8009, 0.897], ["O", 0.9969, 0.512, 0.6528], ["O", 0.1874, 0.859, 0.9654], ["O", 0.7769, 0.8428, 0.9179], ["O", 0.5355, 0.8682, 0.8687], ["O", 0.9309, 0.0593, 0.7709], ["O", 0.5095, 0.3986, 0.7137], ["P", 0.9143, 0.1861, 0.7612], ["Sc", 0.3195, 0.0043, 0.674], ["O", 0.1948, 0.3575, 0.6504], ["O", 0.3242, 0.4308, 0.8472], ["P", 0.3207, 0.9952, 0.9514], ["O", 0.6796, 0.299, 0.7146], ["N", 0.1071, 0.198, 0.7002], ["Sc", 0.002, 0.1765, 0.9398], ["O", 0.8199, 0.6869, 0.9593], ["O", 0.5036, 0.501, 0.653], ["O", 0.0377, 0.4099, 0.7012], ["O", 0.6687, 0.3576, 0.9635], ["O", 0.5935, 0.6888, 0.7143], ["P", 0.1289, 0.5278, 0.9384], ["O", 0.0713, 0.3127, 0.7499], ["P", 0.5108, 0.8491, 0.6645], ["O", 0.6552, 0.5993, 0.7694], ["O", 0.9392, 0.2144, 0.8442], ["O", 0.8321, 0.9504, 0.8597], ["P", 0.4354, 0.7986, 0.7759]]}, "structure_after_r2scan": {"lattice_angstrom": [[9.228, 5.328, 0.0], [-9.228, 5.328, 0.0], [0.0, 0.0, 44.538]], "sites_fractional": [["Si", 0.0001, 0.5017, 0.6158], ["Si", 0.166, 0.8299, 0.6145], ["Si", 0.0053, 0.0042, 0.6161], ["Si", 0.1714, 0.3394, 0.615], ["Si", 0.3392, 0.6704, 0.6153], ["Si", 0.3365, 0.1726, 0.6149], ["Si", 0.503, 0.5026, 0.6157], ["Si", 0.6676, 0.8361, 0.6127], ["Si", 0.5036, 0.0017, 0.6128], ["Si", 0.6715, 0.3411, 0.6171], ["Si", 0.8345, 0.6712, 0.6157], ["Si", 0.8353, 0.1709, 0.6168], ["C", 0.1691, 0.6657, 0.6013], ["C", 0.3347, 0.0022, 0.6019], ["C", 0.1689, 0.1698, 0.6013], ["C", 0.3383, 0.5048, 0.601], ["C", 0.5019, 0.8362, 0.5992], ["C", 0.5038, 0.3367, 0.6016], ["C", 0.6675, 0.6693, 0.601], ["C", 0.8374, 0.0037, 0.6024], ["C", 0.6687, 0.1712, 0.602], ["C", 0.8358, 0.5045, 0.6014], ["C", 0.0026, 0.8369, 0.6017], ["C", 0.0016, 0.3355, 0.6018], ["Si", 0.1668, 0.6656, 0.5588], ["Si", 0.3334, 0.0005, 0.5588], ["Si", 0.1668, 0.167, 0.5589], ["Si", 0.3344, 0.5011, 0.5588], ["Si", 0.4997, 0.8331, 0.5577], ["Si", 0.5009, 0.334, 0.559], ["Si", 0.6663, 0.6664, 0.5587], ["Si", 0.8346, 0.0011, 0.5591], ["Si", 0.6673, 0.1681, 0.5591], ["Si", 0.8336, 0.5006, 0.5591], ["Si", 0.0001, 0.8338, 0.559], ["Si", 0.0001, 0.3336, 0.5592], ["C", 0.1667, 0.5, 0.5448], ["C", 0.3333, 0.8333, 0.5448], ["C", 0.1667, 1.0, 0.5448], ["C", 0.3333, 0.3333, 0.5448], ["C", 0.5, 0.6667, 0.5448], ["C", 0.5, 0.1667, 0.5448], ["C", 0.6667, 0.5, 0.5448], ["C", 0.8333, 0.8333, 0.5448], ["C", 0.6667, 1.0, 0.5448], ["C", 0.8333, 0.3333, 0.5448], ["C", 0.0, 0.6667, 0.5448], ["C", 0.0, 0.1667, 0.5448], ["Si", 0.1667, 0.5, 0.5022], ["Si", 0.3333, 0.8333, 0.5022], ["Si", 0.1667, 1.0, 0.5022], ["Si", 0.3333, 0.3333, 0.5022], ["Si", 0.5, 0.6667, 0.5022], ["Si", 0.5, 0.1667, 0.5022], ["Si", 0.6667, 0.5, 0.5022], ["Si", 0.8333, 0.8333, 0.5022], ["Si", 0.6667, 1.0, 0.5022], ["Si", 0.8333, 0.3333, 0.5022], ["Si", 0.0, 0.6667, 0.5022], ["Si", 0.0, 0.1667, 0.5022], ["C", 0.1667, 0.6667, 0.4881], ["C", 0.3333, 0.0, 0.4881], ["C", 0.1667, 0.1667, 0.4881], ["C", 0.3333, 0.5, 0.4881], ["C", 0.5, 0.8333, 0.4881], ["C", 0.5, 0.3333, 0.4881], ["C", 0.6667, 0.6667, 0.4881], ["C", 0.8333, 0.0, 0.4881], ["C", 0.6667, 0.1667, 0.4881], ["C", 0.8333, 0.5, 0.4881], ["C", 0.0, 0.8333, 0.4881], ["C", 0.0, 0.3333, 0.4881], ["Si", 0.1667, 0.6667, 0.4457], ["Si", 0.3333, 0.0, 0.4457], ["Si", 0.1667, 0.1667, 0.4457], ["Si", 0.3333, 0.5, 0.4457], ["Si", 0.5, 0.8333, 0.4457], ["Si", 0.5, 0.3333, 0.4457], ["Si", 0.6667, 0.6667, 0.4457], ["Si", 0.8333, 0.0, 0.4457], ["Si", 0.6667, 0.1667, 0.4457], ["Si", 0.8333, 0.5, 0.4457], ["Si", 0.0, 0.8333, 0.4457], ["Si", 0.0, 0.3333, 0.4457], ["C", 1.0, 0.5, 0.4317], ["C", 0.1667, 0.8333, 0.4317], ["C", 0.0, 0.0, 0.4317], ["C", 0.1667, 0.3333, 0.4317], ["C", 0.3333, 0.6667, 0.4317], ["C", 0.3333, 0.1667, 0.4317], ["C", 0.5, 0.5, 0.4317], ["C", 0.6667, 0.8333, 0.4317], ["C", 0.5, 1.0, 0.4317], ["C", 0.6667, 0.3333, 0.4317], ["C", 0.8333, 0.6667, 0.4317], ["C", 0.8333, 0.1667, 0.4317], ["Si", 1.0, 0.5, 0.3892], ["Si", 0.1667, 0.8333, 0.3892], ["Si", 0.0, 0.0, 0.3892], ["Si", 0.1667, 0.3333, 0.3892], ["Si", 0.3333, 0.6667, 0.3892], ["Si", 0.3333, 0.1667, 0.3892], ["Si", 0.5, 0.5, 0.3892], ["Si", 0.6667, 0.8333, 0.3892], ["Si", 0.5, 1.0, 0.3892], ["Si", 0.6667, 0.3333, 0.3892], ["Si", 0.8333, 0.6667, 0.3892], ["Si", 0.8333, 0.1667, 0.3892], ["C", 0.1667, 0.6667, 0.375], ["C", 0.3333, 0.0, 0.375], ["C", 0.1667, 0.1667, 0.375], ["C", 0.3333, 0.5, 0.375], ["C", 0.5, 0.8333, 0.375], ["C", 0.5, 0.3333, 0.375], ["C", 0.6667, 0.6667, 0.375], ["C", 0.8333, 0.0, 0.375], ["C", 0.6667, 0.1667, 0.375], ["C", 0.8333, 0.5, 0.375], ["C", 0.0, 0.8333, 0.375], ["C", 0.0, 0.3333, 0.375], ["H", 0.1667, 0.6667, 0.351], ["H", 0.3333, 0.0, 0.351], ["H", 0.1667, 0.1667, 0.351], ["H", 0.3333, 0.5, 0.351], ["H", 0.5, 0.8333, 0.351], ["H", 0.5, 0.3333, 0.351], ["H", 0.6667, 0.6667, 0.351], ["H", 0.8333, 0.0, 0.351], ["H", 0.6667, 0.1667, 0.351], ["H", 0.8333, 0.5, 0.351], ["H", 0.0, 0.8333, 0.351], ["H", 0.0, 0.3333, 0.351], ["Si", 0.999, 0.4958, 0.9997], ["Si", 0.1648, 0.833, 0.0025], ["Si", 0.9949, 0.9978, 0.9983], ["Si", 0.1622, 0.3231, 0.0015], ["Si", 0.3243, 0.6485, 0.9985], ["Si", 0.3309, 0.1628, 0.0023], ["Si", 0.499, 0.4997, 0.0007], ["Si", 0.6614, 0.8344, 0.9975], ["Si", 0.4934, 0.9939, 0.0007], ["Si", 0.6646, 0.3327, 0.0002], ["Si", 0.8293, 0.6651, 0.9987], ["Si", 0.8321, 0.165, 0.9997], ["C", 0.1653, 0.6636, 0.0129], ["C", 0.3317, 0.9977, 0.016], ["C", 0.1638, 0.1586, 0.015], ["C", 0.3304, 0.4927, 0.0151], ["C", 0.4908, 0.8249, 0.0125], ["C", 0.4974, 0.3312, 0.0144], ["C", 0.6663, 0.668, 0.0133], ["C", 0.8291, 0.997, 0.0138], ["C", 0.6621, 0.1625, 0.0131], ["C", 0.8339, 0.5001, 0.013], ["C", 0.9959, 0.83, 0.0131], ["C", 0.9983, 0.3321, 0.0147], ["Si", 0.167, 0.6658, 0.0562], ["Si", 0.3333, 0.9999, 0.0576], ["Si", 0.1659, 0.165, 0.0568], ["Si", 0.3331, 0.4991, 0.0568], ["Si", 0.4981, 0.8312, 0.0558], ["Si", 0.4991, 0.333, 0.0567], ["Si", 0.6673, 0.6678, 0.0559], ["Si", 0.8325, 0.9991, 0.0559], ["Si", 0.6658, 0.1655, 0.0561], ["Si", 0.8338, 0.5003, 0.056], ["Si", 0.9984, 0.8328, 0.0561], ["Si", 0.9995, 0.3331, 0.0566], ["C", 0.1667, 0.5, 0.0705], ["C", 0.3333, 0.8333, 0.0705], ["C", 0.1667, 1.0, 0.0705], ["C", 0.3333, 0.3333, 0.0705], ["C", 0.5, 0.6667, 0.0705], ["C", 0.5, 0.1667, 0.0705], ["C", 0.6667, 0.5, 0.0705], ["C", 0.8333, 0.8333, 0.0705], ["C", 0.6667, 1.0, 0.0705], ["C", 0.8333, 0.3333, 0.0705], ["C", 0.0, 0.6667, 0.0705], ["C", 0.0, 0.1667, 0.0705], ["Si", 0.1667, 0.5, 0.1131], ["Si", 0.3333, 0.8333, 0.1131], ["Si", 0.1667, 1.0, 0.1131], ["Si", 0.3333, 0.3333, 0.1131], ["Si", 0.5, 0.6667, 0.1131], ["Si", 0.5, 0.1667, 0.1131], ["Si", 0.6667, 0.5, 0.1131], ["Si", 0.8333, 0.8333, 0.1131], ["Si", 0.6667, 1.0, 0.1131], ["Si", 0.8333, 0.3333, 0.1131], ["Si", 0.0, 0.6667, 0.1131], ["Si", 0.0, 0.1667, 0.1131], ["C", 0.1667, 0.6667, 0.1272], ["C", 0.3333, 0.0, 0.1272], ["C", 0.1667, 0.1667, 0.1272], ["C", 0.3333, 0.5, 0.1272], ["C", 0.5, 0.8333, 0.1272], ["C", 0.5, 0.3333, 0.1272], ["C", 0.6667, 0.6667, 0.1272], ["C", 0.8333, 0.0, 0.1272], ["C", 0.6667, 0.1667, 0.1272], ["C", 0.8333, 0.5, 0.1272], ["C", 0.0, 0.8333, 0.1272], ["C", 0.0, 0.3333, 0.1272], ["Si", 0.1667, 0.6667, 0.1696], ["Si", 0.3333, 0.0, 0.1696], ["Si", 0.1667, 0.1667, 0.1696], ["Si", 0.3333, 0.5, 0.1696], ["Si", 0.5, 0.8333, 0.1696], ["Si", 0.5, 0.3333, 0.1696], ["Si", 0.6667, 0.6667, 0.1696], ["Si", 0.8333, 0.0, 0.1696], ["Si", 0.6667, 0.1667, 0.1696], ["Si", 0.8333, 0.5, 0.1696], ["Si", 0.0, 0.8333, 0.1696], ["Si", 0.0, 0.3333, 0.1696], ["C", 1.0, 0.5, 0.1836], ["C", 0.1667, 0.8333, 0.1836], ["C", 0.0, 0.0, 0.1836], ["C", 0.1667, 0.3333, 0.1836], ["C", 0.3333, 0.6667, 0.1836], ["C", 0.3333, 0.1667, 0.1836], ["C", 0.5, 0.5, 0.1836], ["C", 0.6667, 0.8333, 0.1836], ["C", 0.5, 1.0, 0.1836], ["C", 0.6667, 0.3333, 0.1836], ["C", 0.8333, 0.6667, 0.1836], ["C", 0.8333, 0.1667, 0.1836], ["Si", 1.0, 0.5, 0.2261], ["Si", 0.1667, 0.8333, 0.2261], ["Si", 0.0, 0.0, 0.2261], ["Si", 0.1667, 0.3333, 0.2261], ["Si", 0.3333, 0.6667, 0.2261], ["Si", 0.3333, 0.1667, 0.2261], ["Si", 0.5, 0.5, 0.2261], ["Si", 0.6667, 0.8333, 0.2261], ["Si", 0.5, 1.0, 0.2261], ["Si", 0.6667, 0.3333, 0.2261], ["Si", 0.8333, 0.6667, 0.2261], ["Si", 0.8333, 0.1667, 0.2261], ["C", 0.1667, 0.6667, 0.2403], ["C", 0.3333, 0.0, 0.2403], ["C", 0.1667, 0.1667, 0.2403], ["C", 0.3333, 0.5, 0.2403], ["C", 0.5, 0.8333, 0.2403], ["C", 0.5, 0.3333, 0.2403], ["C", 0.6667, 0.6667, 0.2403], ["C", 0.8333, 0.0, 0.2403], ["C", 0.6667, 0.1667, 0.2403], ["C", 0.8333, 0.5, 0.2403], ["C", 0.0, 0.8333, 0.2403], ["C", 0.0, 0.3333, 0.2403], ["H", 0.1667, 0.6667, 0.2643], ["H", 0.3333, 0.0, 0.2643], ["H", 0.1667, 0.1667, 0.2643], ["H", 0.3333, 0.5, 0.2643], ["H", 0.5, 0.8333, 0.2643], ["H", 0.5, 0.3333, 0.2643], ["H", 0.6667, 0.6667, 0.2643], ["H", 0.8333, 0.0, 0.2643], ["H", 0.6667, 0.1667, 0.2643], ["H", 0.8333, 0.5, 0.2643], ["H", 0.0, 0.8333, 0.2643], ["H", 0.0, 0.3333, 0.2643], ["P", 0.6461, 0.1644, 0.8978], ["Sc", 0.701, 0.8727, 0.7226], ["O", 0.6396, 0.8432, 0.9621], ["Sc", 0.6884, 0.561, 0.6822], ["O", 0.1712, 0.8191, 0.6509], ["O", 0.0168, 0.5066, 0.962], ["O", 0.8525, 0.5935, 0.7106], ["O", 0.7809, 0.3123, 0.8906], ["O", 0.7042, 0.0221, 0.8238], ["Sc", 0.4758, 0.9383, 0.841], ["O", 0.5549, 0.8798, 0.6966], ["N", 0.5815, 0.5715, 0.8255], ["O", 0.8146, 0.7687, 0.8052], ["O", 0.3392, 0.1767, 0.6522], ["O", 0.4541, 0.64, 0.9156], ["O", 0.5, 0.9783, 0.6512], ["P", 0.9859, 0.0553, 0.8571], ["O", 0.6443, 0.8422, 0.6498], ["O", 0.4709, 0.7796, 0.8099], ["O", 0.5582, 0.096, 0.8692], ["P", 0.0325, 0.0169, 0.6885], ["O", 0.3546, 0.816, 0.7646], ["O", 0.0675, 0.1319, 0.8861], ["O", 0.548, 0.1959, 0.9173], ["Sc", 0.5526, 0.3699, 0.9338], ["O", 0.8081, 0.2987, 0.8331], ["O", 0.4559, 0.9851, 0.9627], ["O", 0.6956, 0.0648, 0.9114], ["O", 0.3455, 0.3836, 0.9206], ["N", 0.4139, 0.2948, 0.8062], ["Sc", 0.2115, 0.3566, 0.8866], ["O", 0.8832, 0.9235, 0.7011], ["Sc", 0.0364, 0.918, 0.7938], ["O", 0.0182, 0.0134, 0.6533], ["P", 0.9574, 0.6348, 0.7366], ["N", 0.0938, 0.396, 0.9163], ["N", 0.2869, 0.5765, 0.9595], ["O", 0.102, 0.6566, 0.7241], ["O", 0.9918, 0.0048, 0.9622], ["O", 0.4025, 0.1003, 0.7167], ["P", 0.5323, 0.2436, 0.727], ["O", 0.2975, 0.9767, 0.9178], ["O", 0.5583, 0.3657, 0.8577], ["O", 0.0776, 0.0308, 0.8344], ["O", 0.3517, 0.5759, 0.7712], ["Sc", 0.7711, 0.4536, 0.8649], ["O", 0.979, 0.7668, 0.9157], ["P", 0.7119, 0.6026, 0.8027], ["O", 0.1511, 0.2964, 0.9662], ["Sc", 0.493, 0.5426, 0.7446], ["O", 0.735, 0.5402, 0.9107], ["O", 0.3085, 0.8434, 0.6997], ["O", 0.6859, 0.3573, 0.654], ["O", 0.009, 0.7841, 0.7522], ["Sc", 0.6504, 0.7969, 0.8381], ["O", 0.8128, 0.0902, 0.7389], ["O", 0.5783, 0.7864, 0.7596], ["Sc", 0.6166, 0.8475, 0.9174], ["Sc", 0.3302, 0.3405, 0.6769], ["Sc", 0.2454, 0.8821, 0.7387], ["O", 0.3382, 0.1397, 0.9634], ["O", 0.8281, 0.1795, 0.6531], ["Sc", 0.8314, 0.3251, 0.6793], ["O", 0.5288, 0.2334, 0.7624], ["O", 0.9001, 0.5104, 0.7588], ["N", 0.3627, 0.6964, 0.6547], ["N", 0.501, 0.5072, 0.9626], ["O", 0.2516, 0.7962, 0.8538], ["O", 0.1756, 0.6635, 0.92], ["O", 0.8443, 0.1757, 0.9638], ["O", 0.2633, 0.0521, 0.7749], ["O", 0.0903, 0.7793, 0.8116], ["P", 0.8311, 0.1745, 0.8229], ["O", 0.8239, 0.6782, 0.6515], ["P", 0.4683, 0.3996, 0.8349], ["O", 0.4609, 0.0741, 0.8086], ["O", 0.1307, 0.956, 0.6971], ["P", 0.1096, 0.6938, 0.8364], ["P", 0.1161, 0.3164, 0.7153], ["O", 0.2789, 0.4343, 0.7145], ["Sc", 0.169, 0.6585, 0.6796], ["N", 0.8951, 0.232, 0.7899], ["P", 0.8238, 0.6919, 0.9263], ["P", 0.3963, 0.5269, 0.9406], ["Sc", 0.9204, 0.4432, 0.7976], ["P", 0.41, 0.1607, 0.7908], ["O", 0.9932, 0.6459, 0.8617], ["O", 0.1022, 0.5591, 0.8225], ["O", 0.7894, 0.5206, 0.8148], ["Sc", 0.1498, 0.7939, 0.8961], ["O", 0.9985, 0.5035, 0.6529], ["O", 0.1863, 0.8633, 0.9653], ["O", 0.7611, 0.784, 0.9167], ["O", 0.5455, 0.828, 0.8685], ["O", 0.9617, 0.038, 0.7744], ["O", 0.5041, 0.3681, 0.7164], ["P", 0.9271, 0.1506, 0.763], ["Sc", 0.318, 0.9965, 0.6749], ["O", 0.1938, 0.3538, 0.6507], ["O", 0.3403, 0.3974, 0.8509], ["P", 0.3221, 0.9936, 0.9509], ["O", 0.6746, 0.2689, 0.7147], ["N", 0.1162, 0.1824, 0.6996], ["Sc", 0.9911, 0.1703, 0.94], ["O", 0.8241, 0.6679, 0.9609], ["O", 0.5061, 0.4942, 0.6528], ["O", 0.0227, 0.3744, 0.7027], ["O", 0.6636, 0.3513, 0.9648], ["O", 0.6148, 0.6575, 0.7109], ["P", 0.1356, 0.5263, 0.9383], ["O", 0.0742, 0.2826, 0.7497], ["P", 0.5091, 0.8391, 0.6646], ["O", 0.6586, 0.5581, 0.7705], ["O", 0.9568, 0.1812, 0.8435], ["O", 0.8425, 0.9213, 0.8622], ["P", 0.4329, 0.7393, 0.7767]]}, "definitions": "The barrier for holes is the channel's valence edge less the insulator's, and that for electrons is the insulator's conduction edge less the channel's. By our own rule, the glass's valence edge passes over one filled level for every 20 anions, which in oxides usually puts it 0.2 to 0.7 eV under the highest, and with nitrogen can put it further. Its conduction edge passes over up to as many empty levels that are spread over fewer than ten atoms.", "run_times": ["r²SCAN and HSE06 on the channel's crystal (8 atoms): 8 s on 16 vCPUs (Intel Xeon).", "melt, quench and vibrations of the glass with PET-MAD, 6 runs (110 atoms): 1,606 to 2,238 s each on 4 vCPUs (AMD EPYC).", "r²SCAN relaxation of the glass in the DFT code, 6 runs (110 atoms): 210 to 949 s each on 16 vCPUs (AMD EPYC).", "levels of the glass in the DFT code, once with HSE06 and twice with dielectric-dependent PBE0, 6 runs (110 atoms): 282 to 519 s each on 16 vCPUs (AMD EPYC, Intel Xeon).", "melt and quench of the insulator on the channel with PET-MAD, 10 runs (284 atoms): 813 to 2,156 s each on 16 vCPUs (AMD EPYC, Intel Xeon).", "r²SCAN relaxation of the stack in the DFT code, 10 runs (380 atoms): 261 to 883 s each on 16 vCPUs (AMD EPYC, Intel Xeon)."]}